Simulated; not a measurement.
{"formula": "Cs2RbCrO4", "space_group": "C2", "property": "orbital make-up of the electronic states", "method": {"name": "r²SCAN+U (U = 1 eV on Cr), with Löwdin's projections of the states", "program": "our DFT code", "known_error": "In our tests on eleven compounds of Cr to Ni, VASP's U, which acts on other orbitals than our DFT code's, gave the d states 1 to 9 points more of the valence edge, in one made the lowest empty state another band's, and moved the d states' centre up by up to 0.4 eV and the anion's p down by up to 0.6 in the five where those were compared, while another choice of orbitals often changes a share by 10 to 60% of itself."}, "notes": ["Our DFT code projects the states on free atoms' orbitals, made orthogonal by Löwdin's method, and our own script averages over energy, so counts and shares are approximate.", "A shell's centre is the mean energy of the middle 80% of its filled states, over all its element's atoms, and its marks are the means around their 10% and 90% points. Its count includes its share of the bonds, so a formally empty shell has one too.", "What a shell has below the lowest energy that is counted, as in the 2s bands of N, O and F, is left out, so its count can be short.", "Energies are from the valence-band top, and states are counted down to −12 eV, or −17 for Cs 5p and Rb 4p. A shell may have gaps between its marks, so its centre is a mean and needn't be a level. Weight in a distant band can pull a mark far out, and the centre too.", "The U lowers the filled states of the shell that it acts on and raises the empty ones, so these figures depend on its size.", "The shares of the highest filled and the lowest empty state are means over any states that are degenerate with them. Those within 0.3 eV can differ, since a flatter band nearby can outweigh that state.", "The rest of the states lies in shells that aren't named, such as most elements' outer s, or in no orbital, as between the atoms. Most metals' empty p shells aren't projected on, so their neighbours' counts and shares take in part of that weight.", "The empty d shell of Cs isn't projected on, so the other atoms' shares take in part of that weight.", "These states are calculated without spin–orbit coupling, which would split Cs 5p and Rb 4p.", "The remaining notes are on the crystal's structure and ground state.", "r²SCAN+U can choose the wrong magnetic order, or give one to a crystal that really has none.", "With a U, an order of the d orbitals can distort a crystal far more than it really does."], "caution": "The crystal's structure or ground state is in some doubt; see the notes after the results.", "values": {"filled_shells": {"Cs 5p": {"electrons_per_atom": 5.9, "centre_eV": -9.42, "lower_mark_eV": -9.7, "upper_mark_eV": -9.0}, "Rb 4p": {"electrons_per_atom": 5.9, "centre_eV": -12.32, "lower_mark_eV": -12.4, "upper_mark_eV": -12.2}, "Cr 3d": {"electrons_per_atom": 4.0, "centre_eV": -4.95, "lower_mark_eV": -5.5, "upper_mark_eV": -1.8}, "O 2p": {"electrons_per_atom": 5.0, "centre_eV": -3.86, "lower_mark_eV": -5.2, "upper_mark_eV": -2.6}}, "shares_within_0.3_eV_of_the_valence_band_top_percent": {"O 2p": 46, "Cr 3d": 45, "the rest": 9}, "shares_within_0.3_eV_of_the_conduction_band_bottom_percent": {"Cr 3d": 53, "O 2p": 37, "the rest": 9}, "shares_of_the_highest_filled_state_percent": {"O 2p": 49, "Cr 3d": 44, "the rest": 6}, "shares_of_the_lowest_empty_state_percent": {"Cr 3d": 53, "O 2p": 34, "the rest": 12}, "other_spins_edge_below_the_valence_band_top_eV": 2.47, "other_spins_edge_above_the_conduction_band_bottom_eV": 0.83, "top_and_bottom_have_opposite_spins": false}, "structure": {"cell": {"a": 10.681, "b": 6.707, "c": 6.357, "beta": 126.27}, "sites": [["Cs", "4c", 0.2413, 0, 0.2448], ["Rb", "2a", 0, 0.4898, 0], ["Cr", "2b", 0, 0.0533, 0.5], ["O", "4c", 0.0022, 0.2002, 0.7213], ["O", "4c", 0.167, 0.9178, 0.6564]], "relaxed_in": "r²SCAN+U (U = 1 eV on Cr)", "starting_structure": "a calculated one from the Open Quantum Materials Database"}, "ground_state": {"method": "r²SCAN+U", "program": "our DFT code", "energy_above_hull_meV_per_atom": 38, "magnetic_order": "ferromagnetic", "kind_of_order_is_decided_in_this_method": false}, "notes_on_the_results": {"notes": ["The highest energy at which Cs 5p holds most of the states is −9.02 eV, and the next band begins 3.35 eV above that. The highest energy at which Rb 4p holds most of the states is −12.17 eV, and the next band begins 2.25 eV above that.", "The remaining notes are on the crystal's structure and ground state.", "The crystal's relaxation began in space group Imm2 with 8 atoms in the primitive cell, and didn't keep that symmetry.", "The magnetic order is undecided, since the lowest states are too close to rank with confidence.", "The gap depends on the order: in r²SCAN+U and on the same k-points, another state, with opposed spins and no net moment, has a gap that is 0.13 eV wider.", "The electrons with a U may settle in several states, and this is the lowest that a search found in this cell.", "In our tests on oxides of tetravalent or pentavalent Cr, so narrow a gap in r²SCAN with a U was typically a quarter of HSE06's. So it may be several times too narrow, though the only one that we could set against measurement was too wide."]}, "run_times": {"this_property": ["Our DFT code, r²SCAN+U single point with density of states (8 atoms, 7×7×7 k-mesh, 12×12×12 k-mesh for the density of states, spin-polarised): 3.5 min on 16 vCPUs (Intel Xeon)."]}}